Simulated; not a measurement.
{"formula": "Ag2GeTeO6", "space_group": "R3", "property": "effective masses", "method": {"name": "r²SCAN without spin–orbit coupling or phonons, as the bare bands' conductivity masses, averaged over each edge's carriers at 300 K", "program": "The DFT code and BoltzTraP2 26.3.1"}, "notes": ["A carrier's mass is the harmonic mean over directions.", "The distance to the next band is the least at one k-point, among the states within 0.1 eV of the edge.", "Spin–orbit coupling on its heavy atoms can change the masses markedly.", "Coordinates of k are in the reciprocal axes of the conventional cell.", "The remaining notes are on the crystal's structure and ground state.", "r²SCAN puts Cu's and Ag's filled d levels too high, so such a compound's gap is typically 0.8 to 1.5 eV too narrow, and can close."], "caution": "Some of these results are doubtful; see the notes after them.", "structure": {"cell": {"a": 5.115, "c": 17.043}, "sites": [["Ag", "3a", 0, 0, 0], ["Ag", "3a", 0, 0, 0.2862], ["Ge", "3a", 0, 0, 0.4788], ["Te", "3a", 0, 0, 0.8062], ["O", "9b", 0.0096, 0.3891, 0.0786], ["O", "9b", 0.0504, 0.7169, 0.5388]], "relaxed_in": "r²SCAN", "starting_structure": "a calculated one, made by putting other elements into a structure from the Materials Project or the Crystallography Open Database and relaxing it with the learned potential PET-OMat"}, "values": {"electron_mass_mₑ": 0.29, "electron_masses_by_direction_mₑ": {"in the ab plane": 0.28, "along c": 0.3}, "electron_density_of_states_mass_mₑ": 0.28, "effective_density_of_conduction_states_at_300_K_per_cm3": 3.7e+18, "conduction_bottom_at": "Γ", "distance_to_the_next_conduction_band_eV": 3.72, "hole_mass_mₑ": 2.0, "hole_masses_by_direction_mₑ": {"in the ab plane": 2.9, "along c": 1.3}, "hole_density_of_states_mass_mₑ": 8.4, "effective_density_of_valence_states_at_300_K_per_cm3": 6.2e+20, "valence_top_at": "near k = (0.25, −0.08, 0.5)", "distance_to_the_next_valence_band_eV": 0.0}, "ground_state": {"method": "r²SCAN", "program": "dft", "energy_above_hull_meV_per_atom": 0, "magnetic_order": "none"}, "notes_on_the_results": {"notes": ["The gap of these bands, 0.84 eV, is well under HSE06's with spin–orbit coupling, 1.97, so a light band's mass is probably too light."], "on_the_method": {"known_error": "These bands' gap is far from HSE06's, which our tests don't cover, and a light band's mass can then be off by a factor of two or more."}}, "run_times": {"this_property": ["r²SCAN single point with band energies, 2 runs (10 atoms, 196 k-points): 12 s (bands at 1 k-point) and 20 s (bands at 78 k-points) on 4 vCPUs (AMD EPYC).", "r²SCAN single point with band energies, 4 runs (10 atoms, 196 k-points): from 13 s (bands at 268 k-points) to 21 s (bands at 320 k-points) on 16 vCPUs (AMD EPYC), summing to 65 s.", "BoltzTraP2, band interpolation and Boltzmann transport (10 atoms, 4 bands, 595 irreducible k-points): 9 s on 4 vCPUs (Intel Xeon).", "Together these used 20 vCPU-minutes."]}}